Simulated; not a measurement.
{"formula": "ScRhAl2", "space_group": "Pnma", "property": "electric field gradients and quadrupole couplings", "method": {"name": "r²SCAN", "program": "dft", "known_error": "In our tests on 74 crystals, 83 quadrupole couplings of various elements lay typically 10% from the measured ones, and within 25% four times in five, though small ones can be far off."}, "notes": ["The gradients are for atoms at rest. Vzz is the tensor's principal value of largest size. A coupling is the size of eQVzz/h, for the isotope's tabulated quadrupole moment Q (Stone, IAEA, INDC(NDS)-0833, 2021). A site's number counts its element's sites in the structure's order."], "caution": "Some of these results are doubtful; see the notes after them.", "structure": {"cell": {"a": 14.52, "b": 7.055, "c": 5.313}, "sites": [["Sc", "4c", 0.0992, 0.25, 0.228], ["Sc", "4c", 0.3634, 0.25, 0.955], ["Rh", "4c", 0.1885, 0.25, 0.6933], ["Rh", "4c", 0.4263, 0.25, 0.4866], ["Al", "8d", 0.0396, 0.0563, 0.741], ["Al", "8d", 0.2133, 0.5473, 0.9263]], "relaxed_in": "r²SCAN", "starting_structure": "a calculated one from the Alexandria database"}, "values": {"sites": {"Sc1": {"Vzz_1e21_V_per_m2": -4.34, "asymmetry": 0.97, "isotope": "45Sc", "quadrupole_coupling_size_MHz": 23.1, "highest_NQR_line_MHz": 4.45}, "Sc2": {"Vzz_1e21_V_per_m2": -3.92, "asymmetry": 0.9, "isotope": "45Sc", "quadrupole_coupling_size_MHz": 20.9, "highest_NQR_line_MHz": 4.08}, "Rh1": {"Vzz_1e21_V_per_m2": -3.81, "asymmetry": 0.98}, "Rh2": {"Vzz_1e21_V_per_m2": 9.8, "asymmetry": 0.46}, "Al1": {"Vzz_1e21_V_per_m2": 1.61, "asymmetry": 0.41, "Vzz_axis": "at 61° to its shortest bond (to Rh)", "isotope": "27Al", "quadrupole_coupling_size_MHz": 5.69, "highest_NQR_line_MHz": 1.65}, "Al2": {"Vzz_1e21_V_per_m2": 3.09, "asymmetry": 0.9, "Vzz_axis": "at 90° to its shortest bond (to Rh)", "isotope": "27Al", "quadrupole_coupling_size_MHz": 11.0, "highest_NQR_line_MHz": 2.95}}}, "ground_state": {"method": "r²SCAN", "program": "dft", "energy_above_hull_meV_per_atom": 48, "magnetic_order": "none"}, "notes_on_the_results": {"notes": ["By Löwdin's projections, Al1's p orbital along the axis of Vzz holds 0.77 electrons, and the two across it 0.82 each on average; Al2's p orbital along the axis of Vzz holds 0.74 electrons, and the two across it 0.81 each on average. These counts move charge from anions to cations, so they compare only between sites with like neighbours, and to about 0.03 electron. In our tests an imbalance of under 0.2 electron followed the gradient poorly.", "At Sc1, Sc2, Rh1 and Rh2, a coarser mesh of k-points may change the gradient by up to a quarter, or by 0.04 × 10²¹ V/m² where it is small.", "Where the asymmetry is near 1, Vzz's sign and axis say little."]}, "run_times": {"this_property": ["r²SCAN single point with electric field gradients, 2 runs (32 atoms): 25 s (96 k-points) and 39 s (192 k-points) on 16 vCPUs (Intel Xeon).", "r²SCAN single point (32 atoms, 180 k-points): 63 s on 16 vCPUs (Intel Xeon).", "Together these used 34 vCPU-minutes."]}}